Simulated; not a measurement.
{"formula": "Al2W3O12", "space_group": "Pbcn", "property": "a calculation that gave no result", "of": "the optical frequencies, with the atoms that move in each", "method": {"name": "lattice dynamics at Γ, starting from the crystal as relaxed in r²SCANh", "program": "our DFT code", "in_general": "The harmonic frequencies at the zone centre of the primitive cell are calculated in the ground state's own method and magnetic order, for a metal or an insulator. They leave out the longitudinal shift, anharmonicity and the rest of the zone, so they can't show that a crystal is stable. Against 15 or more crystals' measurements, r²SCAN's and HSE06's highest frequency was typically 2 or 3% off, more if soft. Our DFT code gives the force constants, or VASP the forces on displaced atoms, from which our own scripts take them. The scripts impose the crystal's symmetry and the acoustic sum rule, and find the modes."}, "notes": ["Its times may leave out other runs that it had begun."], "structure": {"cell": {"a": 12.587, "b": 9.055, "c": 9.139}, "sites": [["Al", "8d", 0.1194, 0.2503, 0.0345], ["W", "4c", 0, 0.5241, 0.25], ["W", "8d", 0.1448, 0.1033, 0.3808], ["O", "8d", 0.0211, 0.1818, 0.4268], ["O", "8d", 0.0644, 0.365, 0.8812], ["O", "8d", 0.0956, 0.4102, 0.1646], ["O", "8d", 0.1393, 0.0896, 0.9082], ["O", "8d", 0.1698, 0.1372, 0.1934], ["O", "8d", 0.2445, 0.1821, 0.492]], "relaxed_in": "r²SCANh", "starting_structure": "a calculated one from the Materials Project"}, "notes_on_the_results": {"notes": ["It was stopped before it finished."]}, "run_times": {"this_calculation": ["Our DFT code, r²SCANh DFPT Γ-point phonons with their ground state, unfinished (68 atoms, 4 k-points): 10 h on 32 vCPUs (Intel Xeon)."]}}